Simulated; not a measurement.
{"formula": "Rb3Ru2O8", "space_group": "R-3m", "property": "band gap", "method": {"name": "HSE06, without phonons or spin–orbit coupling", "program": "dft", "known_error": "In our one test on a magnet of a 4d or 5d metal HSE06's gap was about 2 eV wider than the measured one, and in 44 magnetic insulators of 3d metals it missed by 0.7 eV on average."}, "notes": ["The least direct gap is taken within one spin.", "An atomic sphere holds only a third to three quarters of a 4d or 5d ion's spin.", "Coordinates of k are in the reciprocal axes of the conventional cell.", "The remaining notes are on the crystal's structure and ground state.", "Without a U, r²SCAN can turn an insulating oxide or halide with moments into a metal.", "r²SCAN can give a metal moments that are too large, or that the real one lacks, and can choose the wrong order."], "caution": "Some of these results are doubtful; see the notes after them.", "values": {"band_gap_eV": 0.12, "gap_type": "indirect", "least_direct_gap_eV": 0.21, "least_direct_gap_at": "zone-boundary point k = (0, 0.5, 1)", "sizes_of_the_largest_moments_within_atomic_spheres_μB": {"Ru": 0.62, "O": 0.14}}, "structure": {"cell": {"a": 6.095, "c": 22.373}, "sites": [["Rb", "3a", 0, 0, 0], ["Rb", "6c", 0, 0, 0.2015], ["Ru", "6c", 0, 0, 0.4063], ["O", "6c", 0, 0, 0.3285], ["O", "18h", 0.1554, 0.8446, 0.5665]], "relaxed_in": "r²SCAN", "starting_structure": "a calculated one from the Alexandria database"}, "ground_state": {"method": "r²SCAN", "program": "dft", "energy_above_hull_meV_per_atom": 0, "band_gap_eV": 0.0, "magnetic_order": "ferromagnetic", "kind_of_order_is_decided_in_this_method": false}, "notes_on_the_results": {"notes": ["Both edges belong to the majority spin.", "HSE06 can hold up moments and open a false gap in a compound of a 4d or 5d metal that is really a metal, as many ruthenates and molybdates are.", "The remaining notes are on the crystal's structure and ground state.", "The magnetic order is undecided, since the lowest states are too close to rank with confidence.", "A distortion to a lower symmetry strains the crystal by up to 0.2% and shifts atoms by up to 0.04 Å, which is averaged out in the structure that is given.", "The ground state leaves out spin–orbit coupling, which is strong on Ru, and can change or remove the moments, and with them the order and any gap."]}, "run_times": {"this_property": ["HSE06 single point with band energies, 3 runs (13 atoms, 75 k-points, spin-polarised): from 37 s (bands at 12 k-points) to 66 s (bands at 5 k-points) on 16 vCPUs, summing to 2.5 min.", "PBEsol+U single point, 4 runs (13 atoms, 12 k-points, spin-polarised): 6 to 14 s each on 4 vCPUs (Intel Xeon), summing to 35 s.", "PBEsol+U search for the lowest filling of the orbitals (13 atoms, 12 k-points, spin-polarised, light settings): 1.9 min on 4 vCPUs (Intel Xeon).", "Together these used 49 vCPU-minutes."]}}